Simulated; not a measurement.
{"series": "Responses to fields and strains: AlN with n Zn on cation sites and n Hf on cation sites, in a cell of 48 formula units, as a film at -1% strain", "what_changes": "the number n", "about": "These values are gathered from the members' own records, and the series may have further members that aren't given here. A pair of members is compared in the methods that have both. The methods disagree on it if two put it in opposite orders, each by more than any stated margin, and it's otherwise too close to tell if one is within that margin. Signs are counted likewise. A percentage is null where the mean size is within the margin. Agreement between methods doesn't show that they're right.", "quantities": [{"quantity": "the wurtzite phase's static permittivity along c", "methods_and_checks": ["DFT, for one domain at 0 K, from structures that the learned potential PET-MAD proposed. Each functional has its own relaxations. Against measurements, the static permittivity of stress-free cells in r²SCAN+rVV10 had errors of −35 to +15% (9 values) in AlN and its alloys."], "members": [{"member": "n = 0 (Al48N48)", "r²SCAN+rVV10": 8.97, "r²SCAN": 9.0, "PBEsol": 9.59, "LDA": 9.34}, {"member": "n = 4 (Al40Zn4Hf4N48)", "r²SCAN+rVV10": 11.05, "r²SCAN": 11.13, "PBEsol": 11.86, "LDA": 11.53}, {"member": "n = 8 (Al32Zn8Hf8N48)", "r²SCAN+rVV10": 12.44, "r²SCAN": 12.48, "PBEsol": 13.36, "LDA": 13.08}], "agreement": {"margin": 0.05, "all methods": {"on_each_member's_sign": {"agree": 3, "disagree": 0}, "on_each_pair's_order": {"agree": 3, "disagree": 0}}, "r²SCAN against r²SCAN+rVV10": {"on_each_member's_sign": {"agree": 3, "disagree": 0}, "on_each_pair's_order": {"agree": 3, "disagree": 0}, "mean_difference": 0.05, "mean_absolute_difference_as_percent_of_the_mean_size": 0.5, "mean_absolute_difference_in_changes_between_members_as_percent_of_their_mean_size": 1.4}, "PBEsol against r²SCAN+rVV10": {"on_each_member's_sign": {"agree": 3, "disagree": 0}, "on_each_pair's_order": {"agree": 3, "disagree": 0}, "mean_difference": 0.783, "mean_absolute_difference_as_percent_of_the_mean_size": 7.2, "mean_absolute_difference_in_changes_between_members_as_percent_of_their_mean_size": 8.6}, "LDA against r²SCAN+rVV10": {"on_each_member's_sign": {"agree": 3, "disagree": 0}, "on_each_pair's_order": {"agree": 3, "disagree": 0}, "mean_difference": 0.497, "mean_absolute_difference_as_percent_of_the_mean_size": 4.6, "mean_absolute_difference_in_changes_between_members_as_percent_of_their_mean_size": 7.8}}}, {"quantity": "the wurtzite phase's e33, in C/m²", "methods_and_checks": ["DFT, for one domain at 0 K, from structures that the learned potential PET-MAD proposed. Each functional has its own relaxations. Against measurements, the constants e of stress-free cells in r²SCAN+rVV10 had errors of −13 to +24% (14 values) in AlN and its alloys."], "members": [{"member": "n = 0 (Al48N48)", "r²SCAN+rVV10": 1.34, "r²SCAN": 1.29, "PBEsol": 1.4, "LDA": 1.46}, {"member": "n = 4 (Al40Zn4Hf4N48)", "r²SCAN+rVV10": 1.57, "r²SCAN": 1.51, "PBEsol": 1.66, "LDA": 1.73}, {"member": "n = 8 (Al32Zn8Hf8N48)", "r²SCAN+rVV10": 1.86, "r²SCAN": 1.77, "PBEsol": 1.95, "LDA": 2.04}], "agreement": {"margin": 0.015, "all methods": {"on_each_member's_sign": {"agree": 3, "disagree": 0}, "on_each_pair's_order": {"agree": 3, "disagree": 0}}, "r²SCAN against r²SCAN+rVV10": {"on_each_member's_sign": {"agree": 3, "disagree": 0}, "on_each_pair's_order": {"agree": 3, "disagree": 0}, "mean_difference": -0.0667, "mean_absolute_difference_as_percent_of_the_mean_size": 4.2, "mean_absolute_difference_in_changes_between_members_as_percent_of_their_mean_size": 7.7}, "PBEsol against r²SCAN+rVV10": {"on_each_member's_sign": {"agree": 3, "disagree": 0}, "on_each_pair's_order": {"agree": 3, "disagree": 0}, "mean_difference": 0.08, "mean_absolute_difference_as_percent_of_the_mean_size": 5.0, "mean_absolute_difference_in_changes_between_members_as_percent_of_their_mean_size": 5.8}, "LDA against r²SCAN+rVV10": {"on_each_member's_sign": {"agree": 3, "disagree": 0}, "on_each_pair's_order": {"agree": 3, "disagree": 0}, "mean_difference": 0.153, "mean_absolute_difference_as_percent_of_the_mean_size": 9.6, "mean_absolute_difference_in_changes_between_members_as_percent_of_their_mean_size": 11.5}}}, {"quantity": "the wurtzite phase's d33 with its plane clamped, in pm/V", "methods_and_checks": ["DFT, for one domain at 0 K, from structures that the learned potential PET-MAD proposed. Each functional has its own relaxations. Against measurements, the constants d of stress-free cells in r²SCAN+rVV10 had errors of −22 to +28% (9 values) in AlN and its alloys."], "members": [{"member": "n = 0 (Al48N48)", "r²SCAN+rVV10": 3.23, "r²SCAN": 3.13, "PBEsol": 3.67, "LDA": 3.65}, {"member": "n = 4 (Al40Zn4Hf4N48)", "r²SCAN+rVV10": 4.48, "r²SCAN": 4.33, "PBEsol": 5.13, "LDA": 5.11}, {"member": "n = 8 (Al32Zn8Hf8N48)", "r²SCAN+rVV10": 6.41, "r²SCAN": 6.15, "PBEsol": 7.3, "LDA": 7.28}], "agreement": {"margin": 0.05, "all methods": {"on_each_member's_sign": {"agree": 3, "disagree": 0}, "on_each_pair's_order": {"agree": 3, "disagree": 0}}, "r²SCAN against r²SCAN+rVV10": {"on_each_member's_sign": {"agree": 3, "disagree": 0}, "on_each_pair's_order": {"agree": 3, "disagree": 0}, "mean_difference": -0.17, "mean_absolute_difference_as_percent_of_the_mean_size": 3.6, "mean_absolute_difference_in_changes_between_members_as_percent_of_their_mean_size": 5.0}, "PBEsol against r²SCAN+rVV10": {"on_each_member's_sign": {"agree": 3, "disagree": 0}, "on_each_pair's_order": {"agree": 3, "disagree": 0}, "mean_difference": 0.66, "mean_absolute_difference_as_percent_of_the_mean_size": 14.0, "mean_absolute_difference_in_changes_between_members_as_percent_of_their_mean_size": 14.2}, "LDA against r²SCAN+rVV10": {"on_each_member's_sign": {"agree": 3, "disagree": 0}, "on_each_pair's_order": {"agree": 3, "disagree": 0}, "mean_difference": 0.64, "mean_absolute_difference_as_percent_of_the_mean_size": 13.6, "mean_absolute_difference_in_changes_between_members_as_percent_of_their_mean_size": 14.2}}}, {"quantity": "the wurtzite phase's thickness coupling kt², in %", "methods_and_checks": ["DFT, for one domain at 0 K, from structures that the learned potential PET-MAD proposed. Each functional has its own relaxations. Against measurements, the coupling of stress-free cells in r²SCAN+rVV10 had errors of −4 to +94% (7 values) in AlN and its alloys."], "members": [{"member": "n = 0 (Al48N48)", "r²SCAN+rVV10": 5.2, "r²SCAN": 4.8, "PBEsol": 5.7, "LDA": 6.1}, {"member": "n = 4 (Al40Zn4Hf4N48)", "r²SCAN+rVV10": 6.7, "r²SCAN": 6.2, "PBEsol": 7.5, "LDA": 8.0}, {"member": "n = 8 (Al32Zn8Hf8N48)", "r²SCAN+rVV10": 9.7, "r²SCAN": 9.0, "PBEsol": 10.7, "LDA": 11.4}], "agreement": {"margin": 0.15, "all methods": {"on_each_member's_sign": {"agree": 3, "disagree": 0}, "on_each_pair's_order": {"agree": 3, "disagree": 0}}, "r²SCAN against r²SCAN+rVV10": {"on_each_member's_sign": {"agree": 3, "disagree": 0}, "on_each_pair's_order": {"agree": 3, "disagree": 0}, "mean_difference": -0.533, "mean_absolute_difference_as_percent_of_the_mean_size": 7.4, "mean_absolute_difference_in_changes_between_members_as_percent_of_their_mean_size": 6.7}, "PBEsol against r²SCAN+rVV10": {"on_each_member's_sign": {"agree": 3, "disagree": 0}, "on_each_pair's_order": {"agree": 3, "disagree": 0}, "mean_difference": 0.767, "mean_absolute_difference_as_percent_of_the_mean_size": 10.6, "mean_absolute_difference_in_changes_between_members_as_percent_of_their_mean_size": 11.1}, "LDA against r²SCAN+rVV10": {"on_each_member's_sign": {"agree": 3, "disagree": 0}, "on_each_pair's_order": {"agree": 3, "disagree": 0}, "mean_difference": 1.3, "mean_absolute_difference_as_percent_of_the_mean_size": 18.1, "mean_absolute_difference_in_changes_between_members_as_percent_of_their_mean_size": 17.8}}}, {"quantity": "the wurtzite phase's C33, in GPa", "methods_and_checks": ["DFT, for one domain at 0 K, from structures that the learned potential PET-MAD proposed. Each functional has its own relaxations. Against measurements, the stiffness of stress-free cells in r²SCAN+rVV10 had errors of −16 to +14% (19 values) in AlN and its alloys."], "members": [{"member": "n = 0 (Al48N48)", "r²SCAN+rVV10": 414.0, "r²SCAN": 413.0, "PBEsol": 383.0, "LDA": 401.0}, {"member": "n = 4 (Al40Zn4Hf4N48)", "r²SCAN+rVV10": 350.0, "r²SCAN": 349.0, "PBEsol": 323.0, "LDA": 339.0}, {"member": "n = 8 (Al32Zn8Hf8N48)", "r²SCAN+rVV10": 290.0, "r²SCAN": 289.0, "PBEsol": 267.0, "LDA": 281.0}], "agreement": {"margin": 1.5, "all methods": {"on_each_member's_sign": {"agree": 3, "disagree": 0}, "on_each_pair's_order": {"agree": 3, "disagree": 0}}, "r²SCAN against r²SCAN+rVV10": {"on_each_member's_sign": {"agree": 3, "disagree": 0}, "on_each_pair's_order": {"agree": 3, "disagree": 0}, "mean_difference": -1.0, "mean_absolute_difference_as_percent_of_the_mean_size": 0.3, "mean_absolute_difference_in_changes_between_members_as_percent_of_their_mean_size": 0.0}, "PBEsol against r²SCAN+rVV10": {"on_each_member's_sign": {"agree": 3, "disagree": 0}, "on_each_pair's_order": {"agree": 3, "disagree": 0}, "mean_difference": -27.0, "mean_absolute_difference_as_percent_of_the_mean_size": 7.7, "mean_absolute_difference_in_changes_between_members_as_percent_of_their_mean_size": 6.5}, "LDA against r²SCAN+rVV10": {"on_each_member's_sign": {"agree": 3, "disagree": 0}, "on_each_pair's_order": {"agree": 3, "disagree": 0}, "mean_difference": -11.0, "mean_absolute_difference_as_percent_of_the_mean_size": 3.1, "mean_absolute_difference_in_changes_between_members_as_percent_of_their_mean_size": 3.2}}}]}